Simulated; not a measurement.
{"formula": "CaPtH2F8", "space_group": "C2/m", "property": "band gap", "method": {"name": "HSE06, without phonons or spin–orbit coupling, but for the values that name the coupling", "program": "dft", "known_error": "We have no test on such crystals, and in our tests on nine compounds of Pd, Pt or Ir without moments, none an oxide, fluoride or chloride, HSE06 missed the measured gap by 0.3 eV on average, either way."}, "notes": ["If this gap lies between the filled and the empty d levels of Pt, excitations within that shell can absorb light far below it.", "The change that spin–orbit coupling makes to the gap is from HSE06 made self-consistent with it.", "Coordinates of k are in the reciprocal axes of the conventional cell."], "structure": {"cell": {"a": 8.139, "b": 5.52, "c": 6.693, "beta": 94.42}, "sites": [["Ca", "2a", 0, 0, 0], ["Pt", "2c", 0, 0, 0.5], ["H", "4i", 0.2765, 0, 0.7686], ["F", "4i", 0.2377, 0, 0.5576], ["F", "4i", 0.2754, 0, 0.9174], ["F", "8j", 0.0103, 0.2312, 0.2817]], "relaxed_in": "r²SCAN+rVV10", "starting_structure": "a calculated one from the Alexandria database"}, "values": {"band_gap_eV": 4.82, "gap_type": "indirect", "valence_top_at": "zone-boundary point k = (1, 0, −0.5)", "conduction_bottom_at": "zone-boundary point k = (0.5, 0.5, −0.5)", "least_direct_gap_eV": 4.95, "least_direct_gap_at": "zone-boundary point k = (1, 0, 0)", "band_gap_with_spin_orbit_eV": 4.72, "gap_type_with_spin_orbit": "direct, or nearly so", "least_direct_gap_with_spin_orbit_eV": 4.72}, "ground_state": {"method": "r²SCAN+rVV10", "program": "dft", "energy_above_hull_meV_per_atom": 56, "band_gap_eV": 3.1, "band_gap_with_spin_orbit_eV": 2.99, "magnetic_order": "none"}, "run_times": {"this_property": ["HSE06 single point with band energies, 2 runs (12 atoms): 9 s (30 k-points, bands at 2 k-points) and 11 s (36 k-points, bands at 6 k-points) on 16 vCPUs (Intel Xeon).", "HSE06+SOC single point with band energies (12 atoms, 30 k-points, bands at 2 k-points): 1.7 min on 16 vCPUs (Intel Xeon).", "Together these used 32 vCPU-minutes."]}}